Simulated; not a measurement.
{"series": "Clean interfaces of Ru(0001), by the oxide", "what_changes": "the oxide", "about": "These values are gathered from the members' own records, and the series may have further members that aren't given here. A pair of members is compared in the methods that have both. The methods disagree on it if two put it in opposite orders, each by more than any stated margin, and it's otherwise too close to tell if one is within that margin. Signs are counted likewise. A percentage is null where the mean size is within the margin. Agreement between methods doesn't show that they're right.", "quantities": [{"quantity": "the barrier for electrons, in eV", "methods_and_checks": ["Plane-wave PAW DFT, with waves that fade out about a cutoff of 510 eV and end at 561, a shifted 2×2×1 k-mesh and 0.2 eV of Gaussian smearing, extrapolated to none. The meta-GGA r²SCAN relaxed all the atoms. The screened hybrid HSE06, the meta-GGA LAK and the GGA PBEsol are single points on its structures. Each functional's last run had a search for lower electronic states, and a free spin unless a note says otherwise. A hybrid gives the oxide the widest gap of these, and is the least suited to the metal. The oxide's band edges are its bulk's in the same functional, lined up by the potential at its inner atoms. A glass's lie in the tails of its bands. A barrier comes from a straight line through the oxide's inner potentials, extended towards the metal, though in a glass they can bend. Against 10 measured barriers for electrons, in stacks with stoichiometric interfaces, HSE06 was 1.34 eV off on average (42% of their size), mostly too low. That failed our check, as it did no better between like cases than predicting no change. Against 8 measured barriers for electrons, in stacks with oxidised interfaces, HSE06 was 0.80 eV off on average (25% of their size), mostly too low. That failed our check, as it did no better between like cases than predicting no change. A defect's shift of the barrier had the measured sign in 9 of 9 cases in HSE06, as a median over sites, though 7 of those medians were under 0.1 eV. No formation energy or size of a shift was checked."], "members": [{"member": "amorphous Al₂O₃ between Ru(0001) electrodes, interface 1", "note": "With a free spin HSE06 makes a false magnet of this electrode (0.30 μB on its average atom), so its values here have no spin. "}, {"member": "amorphous Al₂O₃ between Ru(0001) electrodes, interface 2", "note": "With a free spin HSE06 makes a false magnet of this electrode (0.30 μB on its average atom), so its values here have no spin. ", "HSE06": 2.0}, {"member": "amorphous HfO₂ between Ru(0001) electrodes, interface 1", "note": "With a free spin HSE06 makes a false magnet of this electrode (0.26 μB on its average atom), so its values here have no spin. ", "HSE06": 2.34, "LAK": 1.93, "r²SCAN": 1.87, "PBEsol": 1.6}, {"member": "amorphous HfO₂ between Ru(0001) electrodes, interface 2", "note": "With a free spin HSE06 makes a false magnet of this electrode (0.26 μB on its average atom), so its values here have no spin. ", "HSE06": 2.7, "LAK": 2.25, "r²SCAN": 2.17, "PBEsol": 1.89}, {"member": "amorphous SiO₂ between Ru(0001) electrodes with 1.1 more O per nm², interface 1", "note": "With a free spin HSE06 makes a false magnet of this electrode (0.32 μB on its average atom), so its values here have no spin.", "HSE06": 3.34, "LAK": 2.76, "r²SCAN": 3.07, "PBEsol": 2.79}, {"member": "amorphous SiO₂ between Ru(0001) electrodes with 1.1 more O per nm², interface 2", "note": "With a free spin HSE06 makes a false magnet of this electrode (0.32 μB on its average atom), so its values here have no spin.", "HSE06": 3.33, "LAK": 2.71, "r²SCAN": 2.99, "PBEsol": 2.64}]}, {"quantity": "the barrier for holes, in eV", "methods_and_checks": ["Plane-wave PAW DFT, with waves that fade out about a cutoff of 510 eV and end at 561, a shifted 2×2×1 k-mesh and 0.2 eV of Gaussian smearing, extrapolated to none. The meta-GGA r²SCAN relaxed all the atoms. The screened hybrid HSE06, the meta-GGA LAK and the GGA PBEsol are single points on its structures. Each functional's last run had a search for lower electronic states, and a free spin unless a note says otherwise. A hybrid gives the oxide the widest gap of these, and is the least suited to the metal. The oxide's band edges are its bulk's in the same functional, lined up by the potential at its inner atoms. A glass's lie in the tails of its bands. A barrier comes from a straight line through the oxide's inner potentials, extended towards the metal, though in a glass they can bend. Against 10 measured barriers for electrons, in stacks with stoichiometric interfaces, HSE06 was 1.34 eV off on average (42% of their size), mostly too low. That failed our check, as it did no better between like cases than predicting no change. Against 8 measured barriers for electrons, in stacks with oxidised interfaces, HSE06 was 0.80 eV off on average (25% of their size), mostly too low. That failed our check, as it did no better between like cases than predicting no change. A defect's shift of the barrier had the measured sign in 9 of 9 cases in HSE06, as a median over sites, though 7 of those medians were under 0.1 eV. No formation energy or size of a shift was checked."], "members": [{"member": "amorphous Al₂O₃ between Ru(0001) electrodes, interface 1", "note": "With a free spin HSE06 makes a false magnet of this electrode (0.30 μB on its average atom), so its values here have no spin. "}, {"member": "amorphous Al₂O₃ between Ru(0001) electrodes, interface 2", "note": "With a free spin HSE06 makes a false magnet of this electrode (0.30 μB on its average atom), so its values here have no spin. "}, {"member": "amorphous HfO₂ between Ru(0001) electrodes, interface 1", "note": "With a free spin HSE06 makes a false magnet of this electrode (0.26 μB on its average atom), so its values here have no spin. ", "HSE06": 3.22, "LAK": 2.66, "r²SCAN": 2.58, "PBEsol": 2.29}, {"member": "amorphous HfO₂ between Ru(0001) electrodes, interface 2", "note": "With a free spin HSE06 makes a false magnet of this electrode (0.26 μB on its average atom), so its values here have no spin. ", "LAK": 2.34, "r²SCAN": 2.27, "PBEsol": 2.0}, {"member": "amorphous SiO₂ between Ru(0001) electrodes with 1.1 more O per nm², interface 1", "note": "With a free spin HSE06 makes a false magnet of this electrode (0.32 μB on its average atom), so its values here have no spin.", "HSE06": 4.13, "LAK": 3.46, "r²SCAN": 3.29, "PBEsol": 2.84}, {"member": "amorphous SiO₂ between Ru(0001) electrodes with 1.1 more O per nm², interface 2", "note": "With a free spin HSE06 makes a false magnet of this electrode (0.32 μB on its average atom), so its values here have no spin.", "HSE06": 4.14, "LAK": 3.51, "r²SCAN": 3.38, "PBEsol": 2.99}]}]}